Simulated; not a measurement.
{"formula": "La3Ir0.75Ta0.25O7", "space_group": "Cmcm", "property": "random alloy", "of": {"alloy": "La3Ir1-xTaxO7", "x": 0.25}, "method": {"name": "r²SCAN on a special quasirandom cell of 88 atoms, at 0 K and without the entropy of mixing; the gap is HSE06's without spin–orbit coupling, from that cell's highest filled level to its lowest empty one", "program": "The DFT code, and icet 4.0 for the arrangement", "known_error": "In our one test on a magnet of a 4d or 5d metal HSE06's gap was about 2 eV wider than the measured one, and in 44 magnetic insulators of 3d metals it missed by 0.7 eV on average."}, "notes": ["The gap is that of one small arrangement, whose outermost levels may lie on a few atoms, so it can differ in a larger cell.", "In our tests two codes' mixing energies differed by up to 1.3 meV per atom, which here would be 0.08 eV in the interaction parameter.", "Without a U, r²SCAN's gap in a compound with moments on an open d shell can be several times too narrow, or missing.", "HSE06 can hold up the moments of an open d shell, and open a false gap in a compound that is really a metal, or make a real gap far too wide.", "r²SCAN can choose the wrong magnetic order for an end member, or give one to a crystal that really has none.", "Spin–orbit coupling is left out, though it is strong on Ir, and can change or remove the moments, and with them the order and any gap.", "The cell holds only 2 Ta atoms, so it is a rough stand-in for a random alloy.", "The distances are means over each shared site's 6 nearest atoms.", "The formation energy is relative to double hcp La, fcc Ir, bcc Ta and O₂ molecules."], "structure": {"cell": {"a": 11.194, "b": 7.544, "c": 7.657}, "sites": [["La", "4a", 0, 0, 0], ["La", "8g", 0.2224, 0.3099, 0.25], [{"Ir": 0.75, "Ta": 0.25}, "4b", 0, 0.5, 0], ["O", "4c", 0, 0.4179, 0.25], ["O", "8g", 0.1312, 0.0295, 0.25], ["O", "16h", 0.1247, 0.3204, 0.5399]], "relaxed_in": "r²SCAN", "starting_structure": "one between the relaxed La3IrO7 and La3TaO7, both begun in the structure of La3IrO7, which is a calculated one from the Materials Project"}, "values": {"band_gap_eV": 1.76, "mixing_energy_meV_per_atom": -1.4, "interaction_parameter_eV_per_shared_site": -0.081, "formation_energy_eV_per_atom": -3.058, "net_spin_moment_μB_per_atom": 0.0, "mean_sizes_of_spin_moments_in_atomic_spheres_μB": {"Ir": 0.79, "O": 0.06}, "density_g_per_cm3": 7.38, "volume_Å3_per_atom": 14.7, "volume_above_vegards_law_percent": 0.5, "mean_nearest_neighbour_distances_Å": {"Ir–O": 1.99, "Ta–O": 2.0}}, "ground_state": {"method": "r²SCAN", "program": "dft", "energy_above_hull_meV_per_atom": 0}, "notes_on_the_results": {"notes": ["By a learned potential, La3IrO7 would distort in this structure and gain 2 meV per atom. Its energy and volume leave that out, while the alloy's cell was free to distort, so the mixing energy may be too low, and the departure from Vegard's law may be the distortion's.", "By a learned potential, La3TaO7 would distort in this structure and gain 2 meV per atom. Its energy and volume leave that out, while the alloy's cell was free to distort, so the mixing energy may be too low, and the departure from Vegard's law may be the distortion's.", "The cell's spins were started in the antiferromagnetic order that was found for La3IrO7. No other start was tried, so a lower state may exist, and a real alloy's spins may be disordered. The mixing energy is taken from each end member's own lowest state, which for La3TaO7 has no moments.", "The structure is the supercell's average, in La3IrO7's symmetry, and the atoms lie up to 0.32 Å from its sites. A learned potential took the relaxation's first steps, and DFT finished it."]}, "run_times": {"this_property": ["r²SCAN single point, 2 runs (22 atoms): 17 s (96 k-points, light settings) and 27 s (36 k-points, spin-polarised) on 4 vCPUs (AMD EPYC).", "r²SCAN single point, 16 runs (spin-polarised): from 9 s (22 atoms, 96 k-points, light settings) to 61 s (44 atoms, 160 k-points) on 16 vCPUs (AMD EPYC), summing to 6.2 min.", "r²SCAN relaxation, 2 runs (spin-polarised): 24 s (44 atoms, 36 k-points, 4 steps) and 33 s (22 atoms, 128 k-points, 8 steps) on 16 vCPUs (AMD EPYC).", "r²SCAN single point with band energies, 3 runs (44 atoms, 160 k-points, spin-polarised): from 72 s (bands at 17 k-points) to 2.2 min (bands at 65 k-points) on 16 vCPUs, summing to 5.0 min.", "r²SCAN single point with band energies (44 atoms, 24 k-points, bands at 12 k-points, spin-polarised): 88 s on 4 vCPUs (Intel Xeon Platinum 8488C).", "r²SCAN+SOC single point with band energies (44 atoms, 24 k-points, bands at 12 k-points): 11 min on 16 vCPUs (AMD EPYC).", "The learned potential PET-MAD, first guess at the structure, which DFT may not use (22 atoms): 14 s on 4 vCPUs (Intel Xeon).", "r²SCAN single point, 3 runs (22 atoms): from 24 s (36 k-points, spin-polarised) to 25 s (128 k-points) on 4 vCPUs (Intel Xeon), summing to 74 s.", "r²SCAN single point (88 atoms, 45 k-points, spin-polarised): 7.1 min on 16 vCPUs (Intel Xeon).", "r²SCAN relaxation, 2 runs: 12 s (22 atoms, 36 k-points, 5 steps) and 3.8 min (88 atoms, 18 k-points, spin-polarised, 4 steps) on 16 vCPUs (Intel Xeon).", "r²SCAN relaxation (22 atoms, 16 k-points, 5 steps): 16 s on 4 vCPUs (Intel Xeon).", "r²SCAN single point with band energies, 4 runs: from 13 s (22 atoms, 36 k-points, bands at 32 k-points) to 21 min (88 atoms, 45 k-points, bands at 86 k-points, spin-polarised) on 16 vCPUs (Intel Xeon), summing to 42 min.", "The learned potential PET-OMat, relaxations of the shaken end members, with the choice of their supercell (88 atoms): 1.9 min on 4 vCPUs (AMD EPYC).", "icet and the learned potential PET-OMat, search for a special quasirandom structure, and its relaxation to start DFT from (88 atoms): 78 s on 4 vCPUs (AMD EPYC).", "r²SCAN relaxation, unconverged (88 atoms, 18 k-points, spin-polarised, 6 steps): 6.7 min on 16 vCPUs (Intel Xeon).", "HSE06 single point with band energies (88 atoms, 6 k-points, bands at 3 k-points, spin-polarised): 4.1 min on 32 vCPUs (AMD EPYC).", "Together these used 25 vCPU-hours.", "Of these, the runs added for a random alloy's supercell (methods run: r²SCAN, a learned potential, HSE06) used 22 vCPU-hours.", "A calculation may also rest on runs that weren't added for it.", "Its runs, timed or not, include those on its pure end members."]}}